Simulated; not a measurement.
{"formula": "Na2SO3", "space_group": "P-3", "property": "relaxed structure and ground state", "method": {"name": "PBE+D3", "program": "dft", "in_general": "The crystal is relaxed with density functional theory in a plane-wave PAW code, using PBE+D3, with spin. That is PBE, a GGA functional, with the D3(BJ) correction for dispersion forces. DFT starts from a learned potential's guess (PET-MAD or PET-OMat) where that lies near the starting structure, and from the starting structure too where the guess goes far. A few collinear magnetic orders are tried wherever a moment survives, and the relaxation keeps the starting symmetry unless such an order lowers it. All this is at 0 K, for perfectly ordered crystals, without zero-point energy, spin–orbit coupling or a Hubbard U."}, "values": {"volume_Å3_per_atom": 13.06, "density_g_per_cm3": 2.67, "formation_energy_eV_per_atom": -1.75, "band_gap_eV": 4.9, "least_direct_gap_eV": 5.17, "magnetic_order": "none"}, "structure": {"cell": {"a": 5.47, "c": 6.048}, "sites": [["Na", "1a", 0, 0, 0], ["Na", "1b", 0, 0, 0.5], ["Na", "2d", "1/3", "2/3", 0.162], ["S", "2d", "1/3", "2/3", 0.6611], ["O", "6g", 0.1168, 0.3806, 0.7649]], "relaxed_in": "PBE+D3", "starting_structure": "a calculated one from the Materials Project", "before_relaxation": {"space_group": "P-3", "cell": {"a": 5.523, "c": 6.199}, "sites": [["Na", "1a", 0, 0, 0], ["Na", "1b", 0, 0, 0.5], ["Na", "2d", "1/3", "2/3", 0.1659], ["S", "2d", "1/3", "2/3", 0.6649], ["O", "6g", 0.1208, 0.3823, 0.7652]]}}, "notes_on_the_results": {"notes": ["Relaxed Na₂SO₃: space group P-3, 12 atoms in the primitive cell, 13.06 Å³ per atom, 2.67 g/cm³", "Neighbours: Na1 has 6 O at 2.33 Å [NaO₆ octahedron, angles 87 to 93°]. Na2 has 6 O at 2.45 Å [NaO₆ octahedron, angles 82 to 98°]. Na3 has 6 O (3 at 2.39 and 3 at 2.79 Å) and 2 S at 3.02 and 3.03 Å [3 more O at 3.18 Å]. S has 3 O at 1.55 Å and 2 Na at 3.02 and 3.03 Å. O has 1 S at 1.55 Å and 4 Na (3 at 2.33 to 2.45 and 1 at 2.79 Å). The shortest Na–Na distance is 3.02 Å.", "Formation energy: −1.750 eV per atom, from bcc Na (space group Im-3m), orthorhombic S₈ (space group Fddd) and O₂ molecules.", "Magnetism: no moments survive from a start with parallel spins.", "Band gap (PBE+D3): 4.90 eV, indirect, from A to a point near k = (0.33, 0.33, 0.13). The least direct gap is 5.17 eV, at a point near k = (0.29, 0.29, 0.17). Here k is in the reciprocal axes of the conventional cell."]}, "run_times": {"this_calculation": ["PBE+D3 single point, 2 runs (12 atoms): 10 s (72 k-points, spin-polarised) and 16 s (294 k-points) on 4 vCPUs (Intel Xeon).", "PBE+D3 relaxation (12 atoms, 72 k-points, 8 steps): 12 s on 4 vCPUs (Intel Xeon).", "PBE+D3 single point with band energies, 2 runs (12 atoms, 72 k-points): 4 s (bands at 40 k-points) and 12 s (bands at 89 k-points) on 4 vCPUs.", "s-dftd3, D3 dispersion energies at several volumes (12 atoms): 1 s on 4 vCPUs (AMD EPYC).", "Together these used 3.7 vCPU-minutes."]}}